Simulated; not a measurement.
{"formula": "Mg3Cu2Ga3", "space_group": "Cmcm", "property": "Bader charges", "method": {"name": "r²SCAN, with Bader's analysis of the density", "program": "our DFT code", "known_error": "In our tests on over 100 crystals, our DFT code's and VASP's mean charges of an element differed by 0.01 e in the median, and by about 0.3 e at most, in perchlorates, where our DFT code's match a calculation with all the electrons."}, "notes": ["Sites are numbered by element in the order of the structure's list, and are given only where an element's atoms differ by 0.05 e or more.", "A Bader charge is not an oxidation state: in a salt it's usually smaller, and in an alloy it also counts how the atoms share the space.", "Our own script averages the atoms' charges, and gives any maximum of the density on a bond between two like atoms of a non-metal or metalloid to those atoms.", "Electrons between the atoms, as in an electride, count as an atom's unless the density has a maximum there."], "values": {"mean_charges_e": {"Mg": 1.57, "Cu": -0.99, "Ga": -0.91}, "charges_of_unlike_sites_e": {"Ga1": -1.51, "Ga2": -0.61}, "mean_basin_volumes_Å3": {"Mg": 6.7, "Cu": 20.8, "Ga": 24.7}}, "structure": {"cell": {"a": 4.143, "b": 9.69, "c": 13.525}, "sites": [["Mg", "4c", 0, 0.1463, 0.25], ["Mg", "8f", 0, 0.4228, 0.1124], ["Cu", "8f", 0, 0.2888, 0.6053], ["Ga", "4c", 0, 0.8574, 0.25], ["Ga", "8f", 0, 0.1232, 0.0392]], "relaxed_in": "r²SCAN", "starting_structure": "a calculated one from the Alexandria database"}, "ground_state": {"method": "r²SCAN", "program": "our DFT code", "energy_above_hull_meV_per_atom": 45, "magnetic_order": "none"}, "run_times": {"this_property": ["Our DFT code, r²SCAN single point with Bader charges (16 atoms, 384 k-points): 28 s on 16 vCPUs (AMD EPYC)."]}}